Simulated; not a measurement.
{"formula": "CaAg8", "space_group": "I4/mmm", "property": "electric field gradients and quadrupole couplings", "method": {"name": "r²SCAN", "program": "dft", "known_error": "In our tests on 74 crystals, 83 quadrupole couplings of various elements lay typically 10% from the measured ones, and within 25% four times in five, though small ones can be far off."}, "notes": ["The gradients are for atoms at rest. Vzz is the tensor's principal value of largest size. A coupling is the size of eQVzz/h, for the isotope's tabulated quadrupole moment Q (Stone, IAEA, INDC(NDS)-0833, 2021). A site's number counts its element's sites in the structure's order."], "caution": "Some of these results are doubtful; see the notes after them.", "structure": {"cell": {"a": 8.824, "c": 4.287}, "sites": [["Ca", "2a", 0, 0, 0], ["Ag", "8h", 0.3265, 0.3265, 0], ["Ag", "8i", 0.339, 0, 0]], "relaxed_in": "r²SCAN", "starting_structure": "a calculated one from the Alexandria database"}, "values": {"sites": {"Ca": {"Vzz_1e21_V_per_m2": -1.26, "asymmetry": 0.0, "Vzz_axis": "along c", "isotope": "43Ca", "quadrupole_coupling_size_MHz": 1.24, "highest_NQR_line_MHz": 0.267}, "Ag1": {"Vzz_1e21_V_per_m2": -2.76, "asymmetry": 0.6}, "Ag2": {"Vzz_1e21_V_per_m2": 5.24, "asymmetry": 0.16}}}, "ground_state": {"method": "r²SCAN", "program": "dft", "energy_above_hull_meV_per_atom": 59, "magnetic_order": "none"}, "notes_on_the_results": {"notes": ["At Ag1 and Ag2, a coarser mesh of k-points may change the gradient by up to a quarter, or by 0.04 × 10²¹ V/m² where it is small."]}, "run_times": {"this_property": ["r²SCAN single point with electric field gradients (9 atoms, 2,560 k-points): 18 s on 16 vCPUs (AMD EPYC).", "r²SCAN single point with electric field gradients (9 atoms, 1,215 k-points): 27 s on 4 vCPUs (AMD EPYC).", "Together these used 6.6 vCPU-minutes."]}}